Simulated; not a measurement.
{"series": "The ions of Ni(MeCp)₂₋ₙFₙ, in the gas", "what_changes": "the number of MeCp ligands that F replaces, n", "about": "These values are gathered from the members' own records, and the series may have further members that aren't given here. A pair of members is compared in the methods that have both. The methods disagree on it if two put it in opposite orders, each by more than any stated margin, and it's otherwise too close to tell if one is within that margin. Signs are counted likewise. A percentage is null where the mean size is within the margin. Agreement between methods doesn't show that they're right.", "quantities": [{"quantity": "the vertical ionisation energy, in eV", "methods_and_checks": ["Single points in PySCF, in a triple-zeta basis with diffuse functions (quadruple zeta for CCSD(T)), on ωB97X-D3(BJ) structures, with a shared spin–orbit shift and, unless the value is vertical, zero-point energy. A member may never have been made. The check that follows covers only the members that are marked as within it. On 24 measured vertical ionisation energies of transition metals' compounds (d⁰ and d¹⁰ halides and oxides, metallocenes and two carbonyls), ωB97M-V is off by a mean of 0.22 eV (2.3%), which passes the limit of 5% that was set beforehand, as do its trends."], "members": [{"member": "Ni(MeCp)2", "note": "It's within the check. In the reference determinant of B2GP-PLYP-D3(BJ), Ni(MeCp)2⁺ at the neutral's structure is a mixture of spins (⟨S²⟩ is 1.40, against 0.75 for a pure doublet), which makes B2GP-PLYP-D3(BJ) less sure.", "ωB97M-V": 6.63, "PBE0-D3(BJ)": 6.47, "r²SCAN-D4": 6.13, "B2GP-PLYP-D3(BJ)": 6.65}, {"member": "Ni(MeCp)F", "note": "In ωB97M-V, Ni(MeCp)F⁺ at the neutral's structure is a mixture of spins (⟨S²⟩ is 1.28, against 0.75 for a pure doublet), and no energy is corrected for that.", "ωB97M-V": 8.57, "PBE0-D3(BJ)": 8.51, "r²SCAN-D4": 8.22, "B2GP-PLYP-D3(BJ)": 8.71, "CCSD(T)": 8.57}, {"member": "NiF2", "ωB97M-V": 12.5, "PBE0-D3(BJ)": 12.18, "r²SCAN-D4": 11.78, "B2GP-PLYP-D3(BJ)": 12.56, "CCSD(T)": 12.51}], "agreement": {"margin": 0.05, "all methods": {"on_each_member's_sign": {"agree": 3, "disagree": 0}, "on_each_pair's_order": {"agree": 3, "disagree": 0}}, "PBE0-D3(BJ) against ωB97M-V": {"on_each_member's_sign": {"agree": 3, "disagree": 0}, "on_each_pair's_order": {"agree": 3, "disagree": 0}, "mean_difference": -0.18, "mean_absolute_difference_as_percent_of_the_mean_size": 1.9, "mean_absolute_difference_in_changes_between_members_as_percent_of_their_mean_size": 4.4}, "r²SCAN-D4 against ωB97M-V": {"on_each_member's_sign": {"agree": 3, "disagree": 0}, "on_each_pair's_order": {"agree": 3, "disagree": 0}, "mean_difference": -0.523, "mean_absolute_difference_as_percent_of_the_mean_size": 5.7, "mean_absolute_difference_in_changes_between_members_as_percent_of_their_mean_size": 6.3}, "B2GP-PLYP-D3(BJ) against ωB97M-V": {"on_each_member's_sign": {"agree": 3, "disagree": 0}, "on_each_pair's_order": {"agree": 3, "disagree": 0}, "mean_difference": 0.0733, "mean_absolute_difference_as_percent_of_the_mean_size": 0.8, "mean_absolute_difference_in_changes_between_members_as_percent_of_their_mean_size": 2.0}, "CCSD(T) against ωB97M-V": {"on_each_member's_sign": {"agree": 2, "disagree": 0}, "on_each_pair's_order": {"agree": 1, "disagree": 0}, "mean_difference": 0.005, "mean_absolute_difference_as_percent_of_the_mean_size": 0.0, "mean_absolute_difference_in_changes_between_members_as_percent_of_their_mean_size": 0.3}}}, {"quantity": "the adiabatic ionisation energy, in eV", "methods_and_checks": ["Single points in PySCF, in a triple-zeta basis with diffuse functions (quadruple zeta for CCSD(T)), on ωB97X-D3(BJ) structures, with a shared spin–orbit shift and, unless the value is vertical, zero-point energy. A member may never have been made. Each ion has the lowest form that any start reached. Other isomers weren't searched for, and may lie lower. The check that follows covers only the members that are marked as within it. On 23 measured adiabatic ionisation energies of transition metals' compounds (small oxides, carbonyls, Cp compounds and three monofluorides), ωB97M-V is off by a mean of 0.22 eV (2.9%), which passes the limit of 5% that was set beforehand, as do its trends."], "members": [{"member": "Ni(MeCp)2", "note": "It's within the check. In the reference determinant of B2GP-PLYP-D3(BJ), Ni(MeCp)2⁺ is a mixture of spins (⟨S²⟩ is 1.24, against 0.75 for a pure doublet), which makes B2GP-PLYP-D3(BJ) less sure.", "ωB97M-V": 6.29, "PBE0-D3(BJ)": 6.15, "r²SCAN-D4": 5.82, "B2GP-PLYP-D3(BJ)": 6.15}, {"member": "Ni(MeCp)F", "note": "In ωB97M-V, Ni(MeCp)F⁺ is a mixture of spins (⟨S²⟩ is 1.17, against 0.75 for a pure doublet), and no energy is corrected for that.", "ωB97M-V": 8.31, "PBE0-D3(BJ)": 8.24, "r²SCAN-D4": 7.94, "B2GP-PLYP-D3(BJ)": 8.45, "CCSD(T)": 8.3}, {"member": "NiF2", "ωB97M-V": 12.28, "PBE0-D3(BJ)": 11.97, "r²SCAN-D4": 11.67, "B2GP-PLYP-D3(BJ)": 12.34, "CCSD(T)": 12.28}], "agreement": {"margin": 0.05, "all methods": {"on_each_member's_sign": {"agree": 3, "disagree": 0}, "on_each_pair's_order": {"agree": 3, "disagree": 0}}, "PBE0-D3(BJ) against ωB97M-V": {"on_each_member's_sign": {"agree": 3, "disagree": 0}, "on_each_pair's_order": {"agree": 3, "disagree": 0}, "mean_difference": -0.173, "mean_absolute_difference_as_percent_of_the_mean_size": 1.9, "mean_absolute_difference_in_changes_between_members_as_percent_of_their_mean_size": 4.0}, "r²SCAN-D4 against ωB97M-V": {"on_each_member's_sign": {"agree": 3, "disagree": 0}, "on_each_pair's_order": {"agree": 3, "disagree": 0}, "mean_difference": -0.483, "mean_absolute_difference_as_percent_of_the_mean_size": 5.4, "mean_absolute_difference_in_changes_between_members_as_percent_of_their_mean_size": 4.0}, "B2GP-PLYP-D3(BJ) against ωB97M-V": {"on_each_member's_sign": {"agree": 3, "disagree": 0}, "on_each_pair's_order": {"agree": 3, "disagree": 0}, "mean_difference": 0.02, "mean_absolute_difference_as_percent_of_the_mean_size": 1.3, "mean_absolute_difference_in_changes_between_members_as_percent_of_their_mean_size": 4.7}, "CCSD(T) against ωB97M-V": {"on_each_member's_sign": {"agree": 2, "disagree": 0}, "on_each_pair's_order": {"agree": 1, "disagree": 0}, "mean_difference": -0.005, "mean_absolute_difference_as_percent_of_the_mean_size": 0.0, "mean_absolute_difference_in_changes_between_members_as_percent_of_their_mean_size": 0.3}}}, {"quantity": "the adiabatic electron affinity, in eV", "methods_and_checks": ["Single points in PySCF, in a triple-zeta basis with diffuse functions (quadruple zeta for CCSD(T)), on ωB97X-D3(BJ) structures, with a shared spin–orbit shift and, unless the value is vertical, zero-point energy. A member may never have been made. Each ion has the lowest form that any start reached. Other isomers weren't searched for, and may lie lower. The check that follows covers only the members that are marked as within it. On 36 measured adiabatic electron affinities of transition metals' compounds (mostly oxides and carbonyls, with only two halides), ωB97M-V is off by a mean of 0.20 eV (9.8%), which passes the limit of 12% that was set beforehand, as do its trends."], "members": [{"member": "Ni(MeCp)2", "ωB97M-V": 0.58, "PBE0-D3(BJ)": 0.51, "r²SCAN-D4": 0.43, "B2GP-PLYP-D3(BJ)": 1.15}, {"member": "Ni(MeCp)F", "note": "The double hybrid lies 0.65 eV outside the other functionals' range for this value. Either side may be wrong, as where one determinant describes a species badly.", "ωB97M-V": 1.16, "PBE0-D3(BJ)": 1.07, "r²SCAN-D4": 1.02, "B2GP-PLYP-D3(BJ)": 1.81, "CCSD(T)": 1.18}, {"member": "NiF2", "note": "In the reference determinant of B2GP-PLYP-D3(BJ), NiF2⁻ is a mixture of spins (⟨S²⟩ is 1.19, against 0.75 for a pure doublet), which makes B2GP-PLYP-D3(BJ) less sure.", "ωB97M-V": 2.22, "PBE0-D3(BJ)": 2.14, "r²SCAN-D4": 2.08, "B2GP-PLYP-D3(BJ)": 2.16, "CCSD(T)": 2.22}], "agreement": {"margin": 0.05, "all methods": {"on_each_member's_sign": {"agree": 3, "disagree": 0}, "on_each_pair's_order": {"agree": 3, "disagree": 0}}, "PBE0-D3(BJ) against ωB97M-V": {"on_each_member's_sign": {"agree": 3, "disagree": 0}, "on_each_pair's_order": {"agree": 3, "disagree": 0}, "mean_difference": -0.08, "mean_absolute_difference_as_percent_of_the_mean_size": 6.1, "mean_absolute_difference_in_changes_between_members_as_percent_of_their_mean_size": 1.2}, "r²SCAN-D4 against ωB97M-V": {"on_each_member's_sign": {"agree": 3, "disagree": 0}, "on_each_pair's_order": {"agree": 3, "disagree": 0}, "mean_difference": -0.143, "mean_absolute_difference_as_percent_of_the_mean_size": 10.9, "mean_absolute_difference_in_changes_between_members_as_percent_of_their_mean_size": 0.6}, "B2GP-PLYP-D3(BJ) against ωB97M-V": {"on_each_member's_sign": {"agree": 3, "disagree": 0}, "on_each_pair's_order": {"agree": 3, "disagree": 0}, "mean_difference": 0.387, "mean_absolute_difference_as_percent_of_the_mean_size": 32.3, "mean_absolute_difference_in_changes_between_members_as_percent_of_their_mean_size": 43.3}, "CCSD(T) against ωB97M-V": {"on_each_member's_sign": {"agree": 2, "disagree": 0}, "on_each_pair's_order": {"agree": 1, "disagree": 0}, "mean_difference": 0.01, "mean_absolute_difference_as_percent_of_the_mean_size": 0.6, "mean_absolute_difference_in_changes_between_members_as_percent_of_their_mean_size": 1.9}}}, {"quantity": "the peak of the total cross section for ionisation by electrons, in Å²", "methods_and_checks": ["The binary-encounter-Bethe (BEB) model, on PySCF's Hartree–Fock orbitals with its threshold moved to DFT's ionisation energy, or on G₀W₀'s levels from ωB97X-D3(BJ). Both have core potentials beyond Ne. On 1 measured peak cross section of a transition metal's compound, BEB on Hartree–Fock's levels is off by 0.30 Å² (2.0%), but that is too few to judge."], "members": [{"member": "Ni(MeCp)2", "BEB on Hartree–Fock's levels": 29.0, "BEB on G₀W₀'s levels": 33.9}, {"member": "Ni(MeCp)F", "BEB on Hartree–Fock's levels": 15.5, "BEB on G₀W₀'s levels": 18.2}, {"member": "NiF2", "BEB on Hartree–Fock's levels": 4.67, "BEB on G₀W₀'s levels": 5.67}], "agreement": {"BEB on G₀W₀'s levels against BEB on Hartree–Fock's levels": {"on_each_member's_sign": {"agree": 3, "disagree": 0}, "on_each_pair's_order": {"agree": 3, "disagree": 0}, "mean_difference": 2.87, "mean_absolute_difference_as_percent_of_the_mean_size": 17.5, "mean_absolute_difference_in_changes_between_members_as_percent_of_their_mean_size": 16.0}}}, {"quantity": "the mean static electronic polarisability, in Å³", "methods_and_checks": ["ωB97M-V without its VV10 term, in PySCF, with all electrons in x2c-TZVPPall and diffuse functions. The polarisability is the electronic part alone, from the dipole in small static fields. The check that follows covers only the members that are marked as within it. On 16 measured polarisabilities (of hydrides, halides, three metallocenes and OsO4), ωB97M-V is off by a mean of 0.31 Å³ (3.6%), which passes the limit of 6% that was set beforehand, as do its trends."], "members": [{"member": "Ni(MeCp)2", "ωB97M-V": 22.8}, {"member": "Ni(MeCp)F", "ωB97M-V": 12.9}, {"member": "NiF2", "ωB97M-V": 3.47}]}]}